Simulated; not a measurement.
{"formula": "HgGa2S4", "space_group": "I-4", "property": "relaxed structure and ground state", "method": {"name": "r²SCAN+D4", "program": "dft", "in_general": "The crystal is relaxed with density functional theory in a plane-wave PAW code, using r²SCAN+D4, with spin. That is r²SCAN, a meta-GGA functional, with the D4 correction for dispersion forces. DFT starts from a learned potential's guess (PET-MAD or PET-OMat) where that lies near the starting structure, and from the starting structure too where the guess goes far. A few collinear magnetic orders are tried wherever a moment survives, and the relaxation keeps the starting symmetry unless such an order lowers it. All this is at 0 K, for perfectly ordered crystals, without zero-point energy, spin–orbit coupling or a Hubbard U. D4 adds an attraction between pairs of atoms, whose strength goes by their elements, their numbers of neighbours and their estimated charges, and a term for triples. For many elements the pairs' strength can change abruptly with the number of neighbours, which put steps of up to 40 meV per atom in the energies of their measured crystals as we scaled the cells. Such steps turned up with Be, Na, Mg, K, Ca, Cr, Mn, Fe, Co, Ni, Rb, Sr, Tc, Ru, Pd, In, Sn, Cs, Ba, Eu, Re, Os, Tl and Pb, though seldom with some of them. Smaller ones, of up to about 7 meV per atom, also turned up with some of the other elements, most often Mo and W."}, "structure": {"cell": {"a": 5.553, "c": 10.199}, "sites": [["Hg", "2a", 0, 0, 0], ["Ga", "2b", 0, 0, 0.5], ["Ga", "2c", 0, 0.5, 0.25], ["S", "8g", 0.2285, 0.2293, 0.6376]], "relaxed_in": "r²SCAN+D4", "starting_structure": "a measured one from the Crystallography Open Database", "before_relaxation": {"space_group": "I-4", "cell": {"a": 5.511, "c": 10.239}, "sites": [["Hg", "2a", 0, 0, 0], ["Ga", "2b", 0, 0, 0.5], ["Ga", "2c", 0, 0.5, 0.25], ["S", "8g", 0.2282, 0.2325, 0.6374]]}}, "values": {"volume_Å3_per_atom": 22.47, "density_g_per_cm3": 4.94, "formation_energy_eV_per_atom": -0.683, "band_gap_eV": 2.1, "least_direct_gap_eV": 2.1, "magnetic_order": "none"}, "measured": ["Measured at an unlisted temperature: a = 5.511 Å and c = 10.239 Å (Schwer and Krämer, Zeitschrift für Kristallographie 190, 103, 1990; COD 8104319). The relaxed volume is 1.1% larger. In the measured cell, the relaxed fractional coordinates put every atom within 0.02 Å of its measured place."], "notes_on_the_results": {"notes": ["Relaxed HgGa₂S₄: space group I-4, 7 atoms in the primitive cell, 22.47 Å³ per atom, 4.94 g/cm³", "Neighbours: Hg has 4 S at 2.55 Å [HgS₄ tetrahedron]. Ga1 has 4 S at 2.28 Å [GaS₄ tetrahedron, angles 104 to 112°]. Ga2 has 4 S at 2.28 Å [GaS₄ tetrahedron, angles 105 to 120°]. S has 2 Ga at 2.28 Å (111° apart) and 1 Hg at 2.55 Å. The shortest Hg–Ga distance is 3.77 Å and Ga–Ga 3.77 Å.", "Formation energy: −0.683 eV per atom, from solid Hg (space group R-3m), α-Ga (space group Cmce) and orthorhombic S₈ (space group Fddd).", "Magnetism: no moments survive from a start with parallel spins.", "Band gap (r²SCAN+D4): 2.10 eV, direct, at Γ."]}, "run_times": {"this_calculation": ["r²SCAN+D4 single point, 2 runs (7 atoms): 6 s (4×4×4 k-mesh, spin-polarised) and 7 s (245 k-points) on 4 vCPUs (AMD EPYC).", "r²SCAN+D4 relaxation (7 atoms, 4×4×4 k-mesh, 5 steps): 13 s on 4 vCPUs (AMD EPYC).", "r²SCAN+D4 single point with band energies, 2 runs (7 atoms, 4×4×4 k-mesh): 6 s (bands at 18 k-points) and 15 s (bands at 80 k-points) on 4 vCPUs (AMD EPYC).", "Together these used 3.1 vCPU-minutes."]}}